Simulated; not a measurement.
{"formula": "Y5Zn2Se2", "space_group": "Cmce", "property": "plasma frequency and Fermi velocity", "method": {"name": "r²SCAN", "program": "The DFT code and BoltzTraP2 26.3.1", "known_error": "In our tests on 28 metals, its plasma frequencies missed the measured ones by 13% in the median and were mostly too high, most of all in the magnets Fe and FeSn, at 1.7 and 2.6 times the measured."}, "notes": ["BoltzTraP2 interpolated the bands from 1491 irreducible k-points. The sums over the Fermi surface are at 300 K, without spin–orbit coupling. The plasma frequency is Drude's, unscreened. All electrons are taken to have one mean free path λ, which isn't calculated. Correlations that make electrons heavier are left out.", "These are the figures of the magnetic order that is given, and can change much with that order."], "caution": "The crystal's structure or ground state is in some doubt; see the notes after the results.", "values": {"plasma_frequency_eV": 1.55, "rms_fermi_velocity_1e5_m_per_s": 1.82, "resistivity_times_mean_free_path_1e-16_ohm_m2": 40.4, "lowest_plasma_frequency_eV": 1.51, "highest_plasma_frequency_eV": 1.58, "resistivity_times_mean_free_path_along_best_axis_1e-16_ohm_m2": 38.9, "resistivity_times_mean_free_path_along_worst_axis_1e-16_ohm_m2": 42.6, "spin_polarisation_of_current_percent": 28}, "structure": {"cell": {"a": 14.847, "b": 7.715, "c": 7.64}, "sites": [["Y", "4a", 0, 0, 0], ["Y", "16g", 0.1357, 0.169, 0.3379], ["Zn", "8f", 0, 0.1249, 0.6215], ["Se", "8d", 0.2004, 0, 0]], "relaxed_in": "r²SCAN", "starting_structure": "a calculated one from the Alexandria database"}, "ground_state": {"method": "r²SCAN", "program": "dft", "energy_above_hull_meV_per_atom": 78, "magnetic_order": "ferromagnetic", "kind_of_order_is_decided_in_this_method": false}, "notes_on_the_results": {"notes": ["The plasma frequency is 1.58 eV along c, 1.55 along a and 1.51 along b, with a root mean square of 1.55.", "The resistivity times λ is 38.9 × 10⁻¹⁶ Ω m² along c, 40.0 along a and 42.6 along b, with a harmonic mean of 40.4.", "The mean plasma frequency is 1.24 eV for the majority spin and 0.93 eV for the minority spin, which add in squares. In these sums the two spins have 0.45 and 0.21 states per eV and atom, with root-mean-square velocities of 1.77 and 1.93 × 10⁵ m/s. With one relaxation time, the current's spin polarisation is 28%, in favour of the majority spin.", "The remaining notes are on the crystal's structure and ground state.", "The magnetic order is undecided, since the lowest states are too close to rank with confidence. DFT often gives a metal weak moments that the real one lacks, so this one's may not be real."]}, "run_times": {"this_property": ["r²SCAN single point with band energies, 10 runs (18 atoms, 200 k-points, spin-polarised): from 75 s to 4.5 min (both of those: bands at 320 k-points) on 16 vCPUs, summing to 26 min.", "BoltzTraP2, band interpolation and Boltzmann transport, 5 runs (18 atoms): from 4 s (21 bands, 42 irreducible k-points) to 21 s (22 bands, 1,491 irreducible k-points) on 4 vCPUs (AMD EPYC), summing to 41 s.", "Together these used 7.0 vCPU-hours."]}}